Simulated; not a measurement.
{"formula": "Cs2B12Br12", "space_group": "R-3", "property": "electronic permittivity and Born charges", "method": {"name": "HSE06 perturbation theory, with the ions held, on the structure from r²SCAN+rVV10", "program": "dft", "known_error": "In our tests of HSE06 on 19 crystals without moments, the electronic permittivity was typically 2% from the measured one, and at worst 35% too low."}, "notes": ["The indices and the reflectance, at normal incidence, hold well below the gap and above the vibrations, and the polarisability is by Clausius and Mossotti's relation. A single permittivity is a mean over directions, and the single index and the reflectance follow from the mean electronic permittivity. The principal indices are listed lowest first, and the birefringence is their spread.", "Tensors have x along a and y in the plane of a and b, and a Born tensor is that of the atom at its site's listed position, with a row for each direction of the field. An element's sites are numbered in the structure's order.", "The structure's stability wasn't tested in HSE06.", "The remaining notes are on the crystal's structure and ground state.", "The gap in r²SCAN+rVV10 is typically 20 to 30% too narrow, by our tests."], "caution": "The crystal's structure or ground state is in some doubt; see the notes after the results.", "structure": {"cell": {"a": 9.692, "c": 22.822}, "sites": [["Cs", "6c", 0, 0, 0.088], ["B", "18f", 0.0283, 0.1178, 0.5591], ["B", "18f", 0.0456, 0.1895, 0.4858], ["Br", "18f", 0.0245, 0.7635, 0.2018], ["Br", "18f", 0.0556, 0.2505, 0.6275]], "relaxed_in": "r²SCAN+rVV10", "starting_structure": "a calculated one from the Materials Cloud three-dimensional crystals database, as copied in the data set Massive Atomic Diversity"}, "values": {"electronic_permittivity": 3.13, "refractive_index": 1.77, "principal_refractive_indices": [1.753, 1.777, 1.777], "birefringence": 0.024, "reflectance_below_the_gap": 0.077, "electronic_polarisability_Å3_per_formula_unit": 61.3, "electronic_permittivity_tensor": [[3.16, 0, 0], [0, 3.16, 0], [0, 0, 3.07]], "born_charges_e": [{"site": "Cs", "mean": 1.39, "tensor": [[1.54, -0.02, 0], [0.02, 1.54, 0], [0, 0, 1.09]]}, {"site": "B1", "mean": 0.31, "tensor": [[-0.12, -0.15, -0.19], [-0.16, 0.33, 0.66], [-0.2, 0.65, 0.71]]}, {"site": "B2", "mean": 0.3, "tensor": [[-0.06, -0.36, 0.1], [-0.36, 1.08, -0.32], [0.07, -0.26, -0.11]]}, {"site": "Br1", "mean": -0.54, "tensor": [[-0.99, 0.21, 0.13], [0.21, -0.38, 0.08], [0.15, 0.07, -0.26]]}, {"site": "Br2", "mean": -0.53, "tensor": [[-0.17, 0.06, 0.08], [0.05, -0.71, -0.41], [0.07, -0.46, -0.71]]}]}, "ground_state": {"method": "r²SCAN+rVV10", "program": "dft", "energy_above_hull_meV_per_atom": 13, "magnetic_order": "none"}, "notes_on_the_results": {"notes": ["The remaining notes are on the crystal's structure and ground state.", "The crystal lies 13 meV per atom above another structure of this formula, one from the Materials Project in space group R-3 too but with its atoms arranged differently."]}, "run_times": {"this_property": ["HSE06 single point (26 atoms, 9 k-points): 31 s on 16 vCPUs (Intel Xeon).", "HSE06 DFPT permittivity and Born charges with their ground state (26 atoms, 9 k-points, further k-points of its own for the field's response): 72 s on 32 vCPUs (Intel Xeon).", "Together these used 47 vCPU-minutes."]}}